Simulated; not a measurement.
{"formula": "C6H3F3", "space_group": "C2/c", "property": "electric field gradients and quadrupole couplings", "method": {"name": "r²SCAN+rVV10", "program": "dft", "known_error": "In our tests on 74 crystals, 83 quadrupole couplings of various elements lay typically 10% from the measured ones, and within 25% four times in five, though small ones can be far off."}, "notes": ["The gradients are for atoms at rest. Vzz is the tensor's principal value of largest size. A coupling is the size of eQVzz/h, for the isotope's tabulated quadrupole moment Q (Stone, IAEA, INDC(NDS)-0833, 2021). A site's number counts its element's sites in the structure's order.", "Our tests had no ²H. Where water or a CH₃, NH₃ or NH₄ group turns, a measured coupling is an average, and can be far smaller.", "The remaining notes are on the crystal's structure and ground state.", "In a crystal of molecules, the gap in r²SCAN+rVV10 was typically 35 to 45% narrower than by G₀W₀ in our tests."], "caution": "Some of these results are doubtful; see the notes after them.", "values": {"sites": {"C1": {"Vzz_1e21_V_per_m2": 4.39, "asymmetry": 0.49}, "C2": {"Vzz_1e21_V_per_m2": 2.84, "asymmetry": 0.13}, "C3": {"Vzz_1e21_V_per_m2": 4.07, "asymmetry": 0.88}, "C4": {"Vzz_1e21_V_per_m2": 2.01, "asymmetry": 0.39}, "H1": {"Vzz_1e21_V_per_m2": 2.89, "asymmetry": 0.06, "Vzz_axis": "along b (towards a neighbouring C)", "isotope": "2H", "quadrupole_coupling_size_MHz": 0.2, "highest_NQR_line_MHz": 0.153}, "H2": {"Vzz_1e21_V_per_m2": 2.89, "asymmetry": 0.07, "Vzz_axis": "towards a neighbouring C", "isotope": "2H", "quadrupole_coupling_size_MHz": 0.2, "highest_NQR_line_MHz": 0.153}, "F1": {"Vzz_1e21_V_per_m2": 28.7, "asymmetry": 0.13}, "F2": {"Vzz_1e21_V_per_m2": 28.1, "asymmetry": 0.18}}}, "structure": {"cell": {"a": 7.315, "b": 11.351, "c": 6.574, "beta": 112.89}, "sites": [["C", "4e", 0, 0.0772, 0.25], ["C", "4e", 0, 0.8332, 0.25], ["C", "8f", 0.1761, 0.0151, 0.3071], ["C", "8f", 0.1789, 0.1066, 0.8077], ["H", "4e", 0, 0.738, 0.25], ["H", "8f", 0.1812, 0.3476, 0.1485], ["F", "4e", 0, 0.1949, 0.25], ["F", "8f", 0.1558, 0.4225, 0.6381]], "relaxed_in": "r²SCAN+rVV10", "starting_structure": "a measured one from the Crystallography Open Database"}, "ground_state": {"method": "r²SCAN+rVV10", "program": "dft", "energy_above_hull_meV_per_atom": 338, "magnetic_order": "none"}, "notes_on_the_results": {"notes": ["Where the asymmetry is near 1, Vzz's sign and axis say little.", "The remaining notes are on the crystal's structure and ground state.", "Its volume ends 10% smaller and its cell's c ends 7% shorter than in the measured structure from which it began. The calculation leaves out thermal and zero-point expansion."]}, "run_times": {"this_property": ["r²SCAN+rVV10 single point with electric field gradients (24 atoms, 180 k-points): 10 s on 16 vCPUs (AMD EPYC)."]}}